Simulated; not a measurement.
{"formula": "InAs", "space_group": "F-43m", "property": "an insulator's onset of absorption, refractive index and limiting solar efficiency", "method": {"name": "an absorption spectrum, starting from the crystal as relaxed in r²SCAN+rVV10", "program": "dft", "settings": {"gap": "own", "wavelength": 589, "thickness": 500}, "run_in": "r²SCAN+rVV10", "in_general": "Direct transitions are summed as independent particles, usually on r²SCAN's bands, and all are moved by one shift, to the chosen method's least direct gap. Excitons, local fields, phonons and spin–orbit coupling are left out. Abbe numbers are typically a quarter too high, and absorption near the edge is often only half the measured. The DFT code gives the shifted dielectric function and the gap's transitions, from few k-points, since it interpolates by k·p theory. Our own scripts work out the absorption, indices, Kane energy and a film's limiting efficiency under NREL's ASTM G173 spectrum."}, "values": {"photon_energy_at_which_absorption_reaches_1_per_μm_in_eV": null, "height_of_the_onset_of_absorption_above_the_band_gap_in_eV": null, "Kane_energy_of_the_transition_across_the_least_direct_gap_in_eV": null, "spread_of_the_onset_of_absorption_between_polarisations_in_eV": null, "absorption_coefficient_at_589_nm_in_per_μm": null, "limiting_solar_efficiency_of_a_film_500_nm_thick_in_%": null, "refractive_index_at_589_nm": null, "refractive_index_at_589_nm_if_that_lies_below_the_direct_gap": null, "long-wave_refractive_index_by_independent_particles": null, "electronic_permittivity_by_independent_particles": null, "birefringence_at_589_nm": null, "birefringence_at_589_nm_if_that_lies_below_the_direct_gap": null, "long-wave_birefringence_by_independent_particles": null, "Abbe_number": null}, "structure": {"cell": {"a": 6.083}, "sites": [["In", "4a", 0, 0, 0], ["As", "4c", 0.25, 0.25, 0.25]], "relaxed_in": "r²SCAN+rVV10", "starting_structure": "a measured one from the Crystallography Open Database"}, "notes_on_the_results": {"notes": ["Optical spectrum by independent particles, in the DFT code with r²SCAN+rVV10, without excitons, local fields, phonons or spin–orbit coupling. The least direct gap is the same as in r²SCAN+rVV10, 0.13 eV. That is also its band gap.", "The transition across r²SCAN+rVV10's least direct gap, at Γ, is allowed: its Kane energy 2|p|²/m is 14.99 eV, as a mean over polarisations. That is summed over the 3 transitions within about 0.03 eV of the lowest.", "Averaged over polarisations, absorption reaches 1 per μm (10⁴ cm⁻¹) at 0.37 eV, which is 0.25 eV above the band gap of 0.13 eV, and 10 per μm at 1.86 eV. At 589 nm (2.10 eV) it is 17 per μm.", "Up to 7 eV, the mean ε₂ has peaks of 13 at 2.4 eV, 28 at 4.3 eV and 10 at 5.8 eV.", "With the ions held, the mean permittivity is 14.17 in the static limit, for a long-wave index of 3.76. At 589 nm the refractive index is 4.29. That photon's energy lies above the direct gap, so the index there is the real part of a complex one, and can change fast with the wavelength. The index doesn't rise from 656 nm to 486, where it is 3.98 and 3.50, so it has no Abbe number.", "Sunlight (AM1.5G) offers 69.0 mA/cm² above the band gap of 0.13 eV, of which a film 500 nm thick on a mirror, with no reflection at its front, absorbs 65.7. With only the radiative loss of a perfect absorber with that gap, the film's efficiency would be 0.3%.", "The unshifted direct gap is under 0.15 eV. The dipoles grow as one over that gap, and a shift doesn't shrink them, so the absorption near the edge can be far too high. These values therefore don't count as results."]}, "run_times": {"this_calculation": ["r²SCAN+rVV10 single point with independent-particle optics, 2 runs (2 atoms, 8×8×8 k-mesh): 5 s (1 k-point for the optics, 4 empty bands) and 34 s (11 empty bands) on 4 vCPUs (Intel Xeon)."]}}